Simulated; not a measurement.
{"property": "migration barrier of a dopant or an impurity", "host": "HfO2", "host_structure": "monoclinic", "guest": "Pd", "defect": "interstitial Pd", "charge": 0, "unpaired_electrons": 0, "choice_of_charge": "A rough first look in r²SCAN tried the charges +2, +1 and 0. This one was taken as the lowest of those over part of the gap. It needn't be the stable one at a given Fermi level.", "definition": "The highest point of the lowest path that was found on which the guest can travel without end in at least one direction, counted from the defect's lowest form (a form is a relaxed local minimum), at a fixed charge and spin. As for diffusion in equilibrium, the path needn't pass through that form, though a guest that starts there has to get out of it first. The guest may take a host atom's site while that atom stays beside it (within 3.3 Å for the lowest form, unless the path has a lower one, and about 4.7 Å on the way, or 0.3 Å more in the larger cell). It leaves out the energy to form the defect, and any trapping at others.", "method": "Plane-wave PAW DFT in our DFT code, on the host's r²SCAN lattice, with the supercell fixed and all atoms free. Forms were relaxed from many starts and joined by climbing-image elastic bands, in r²SCAN at 420 eV, in 96 sites with one mean-value k-point. The search then went on from its low forms and hops in 240 sites with the Γ point. In all it took 141 relaxations and 97 bands in r²SCAN. r²SCAN's barrier is from single points on the deciding structures, at 520 eV with one mean-value k-point. HSE06's adds to each of those the change from r²SCAN to HSE06 in the 96-site cell, where both relaxed the forms and the bands. HSE06 had no search of its own. The barrier has no spin polarisation. Single points at 420 eV, with the searches' k-points, then tested the lowest form and the highest saddle against r²SCAN's triplet and, if that lay under 2.5 eV above, against a start with opposite spins. Warnings about magnetism can come from those. There is no zero-point, thermal, spin–orbit or added dispersion term.", "known_errors": "Against measured barriers of interstitials, r²SCAN missed 13 in covalent semiconductors, mostly silicon, by 0.11 eV on average (at worst 0.75 too low); 5 of H, Li and He in TiO₂, SnO₂ and In₂O₃ by 0.42 eV on average (at worst 1.15 too low); and 10 loosely measured ones, most in nitrides, by 0.43 eV on average (at worst 1.15 too low). HSE06 did about as well. None was of a halogen or in HfO₂, ZrO₂ or Al₂O₃, and a measured barrier can include trapping or be along a harder direction. The search can miss a lower form or path. A second one, with other random starts and twice the effort, moved 3 of 97 barriers by over 0.1 eV. VASP, on the same structures, came within 0.02 eV of 18 r²SCAN barriers of closed-shell defects in hosts with a gap, on average, and 0.11 at worst.", "migration_barrier_eV": {"r2SCAN": 2.5, "HSE06": 2.5}, "r2SCAN_barrier_is_for_travel": "within the (1 0 0) plane", "directions": {"about": "These are r²SCAN's as relaxed, and those by extent count from form A. Directions and planes are in the conventional cell, and stand for their equivalents, which together may span more dimensions than one path does. All but the lowest had a lighter search, and so are upper bounds.", "r2SCAN_barriers_by_extent_of_travel_eV": {"within the (1 0 0) plane": 2.5, "in all three dimensions": 2.83}}, "path": {"about": "Structures and energies here are r²SCAN's as relaxed, before the final single points, and energies count from form A. A letter stands for all of a form's copies by symmetry, and a hop may be taken either way. Up to five of the lowest forms are listed, with those on the path. Other atoms than those named may lie well off their sites.", "forms": {"A": {"r2SCAN_energy_eV": 0.0, "is": "Pd between the sites. Nearest to the guest are 3 O at 2.09 to 2.18 Å, 1 O at 2.54 Å and 1 Hf at 2.57 Å."}, "B": {"r2SCAN_energy_eV": 1.93, "is": "Pd between the sites. Nearest to the guest are 2 O at 1.99 Å and 1 O at 2.46 Å."}, "C": {"r2SCAN_energy_eV": 2.15, "is": "Pd between the sites. Nearest to the guest are 3 O at 2.13 to 2.25 Å, 2 O at 2.50 to 2.61 Å and 2 Hf at 2.60 to 2.62 Å."}, "D": {"r2SCAN_energy_eV": 2.17, "is": "Pd between the sites. Nearest to the guest are 2 O at 1.96 to 2.02 Å."}, "E": {"r2SCAN_energy_eV": 2.26, "is": "Pd 1.0 Å from a site of Hf, with a displaced Hf atom 2.5 Å from it. Nearest to the guest are 4 O at 2.12 to 2.33 Å, 1 Hf at 2.50 Å and 1 O at 2.61 Å."}}, "hops": [{"hop": 1, "between": ["A", "A"], "largest_moves": "Pd by 3.3 Å", "r2SCAN_energies_along_it_eV": [0.0, 0.34, 1.12, 2.04, 2.5, 2.01, 0.95, 0.31, 0.0], "is_the_highest": true}], "a_sequence_of_hops_that_repeats": [1], "at_the_highest_saddle": "Nearest to the guest are 4 O at 2.03 to 2.33 Å and 2 Hf at 2.38 to 2.40 Å."}, "r2SCAN_as_relaxed_by_sites_in_the_supercell_eV": {"96": 2.48, "240": 2.5, "96, for the larger cell's form and saddle": 2.55}, "structures": {"about": "The cells are the host's r²SCAN ones. The atoms are those within 4.5 Å of the guest, in Å from it, as r²SCAN relaxed them. The saddle needn't lie beside the lowest form.", "space_group": "P2_1/c (14)", "conventional_cell_ang": [[5.114, 0.0, 0.0], [0.0, 5.182, 0.0], [-0.871, 0.0, 5.223]], "supercell_ang": [[-3.373, 10.363, -10.446], [3.373, 10.363, 10.446], [14.471, 0.0, 5.223]], "lowest_form": ["Pd 0.00 0.00 0.00", "O -0.74 1.46 1.29", "O 1.78 -0.95 -0.82", "O -1.31 -1.72 0.30", "O 1.33 -1.11 1.86", "Hf -2.40 0.12 0.91", "O -0.62 -0.58 -2.48", "Hf 1.13 0.57 -2.29", "O -0.04 2.15 -1.60", "Hf 0.62 -2.61 0.46", "Hf 0.66 2.70 0.36", "O 2.32 1.61 -0.61", "Hf 2.86 0.09 0.84", "Hf 0.19 0.55 3.05", "O 1.76 1.62 2.04", "O -1.53 -0.54 2.75", "Hf -1.84 -2.09 -1.74", "O -2.93 1.58 -0.55", "O -0.09 -3.14 -1.48", "O -3.42 -0.93 -0.78", "O -1.05 3.82 0.07", "Hf -1.82 3.13 -1.78", "O 2.17 -1.02 -3.42", "Hf 3.31 -2.07 -1.77", "O 4.04 -1.43 0.14", "O 2.21 -3.64 -0.55", "O -3.40 1.63 2.08", "O -0.49 -4.14 1.11", "O 0.35 1.16 -4.15", "O -2.46 1.63 -3.17", "O -1.00 2.00 3.81", "O -3.89 -1.05 1.86"], "highest_saddle": ["Pd 0.00 0.00 0.00", "O 1.89 0.72 -0.08", "O -1.35 0.66 -1.49", "O -1.75 -0.47 1.31", "O -0.77 -2.18 -0.33", "Hf 0.07 -1.63 1.73", "Hf 0.61 1.91 -1.32", "Hf -2.46 -1.00 -0.72", "O 0.77 0.03 2.86", "O 1.64 0.13 -2.49", "O 1.63 -2.50 0.56", "Hf 2.83 -0.95 -0.74", "Hf 2.35 1.26 1.86", "O -1.06 2.26 2.13", "O -0.63 3.26 -0.50", "O 1.67 2.93 0.52", "Hf -2.80 1.20 1.89", "O 3.48 -0.41 1.27", "Hf 0.52 -3.53 -1.14", "O 2.09 -2.42 -2.11", "O -0.20 2.34 -3.16", "O -3.95 0.16 0.24", "O -1.11 -3.08 2.26", "Hf -1.95 1.20 -3.37", "Hf 0.08 3.83 1.46", "Hf 0.98 -1.37 -3.78", "O -0.75 -0.29 -4.06", "O -0.23 -2.85 -3.02", "O 2.20 2.85 -2.21", "O 1.24 -2.52 3.20", "O -3.57 0.07 -2.39", "O 1.23 2.74 3.09", "O -3.49 -2.54 0.47", "O 4.05 0.45 -1.56", "O -2.07 0.58 3.81", "O -3.43 2.67 0.46", "Hf -0.32 1.63 4.05", "O -3.02 -2.44 -2.14"]}, "warnings_in_any_run_including_those_set_aside": {"cutoff_below_recommended": "The cutoff of 420 eV is below the recommended 500 eV.", "changed_orbitals": "An atom's p, d or f electrons moved to other orbitals or atoms between two SCF runs.", "neb_end_point": "The first end point is at least 2.190 eV higher than another geometry on the same side of the energy maximum, so the barrier from this end point is underestimated."}, "run_times": ["a first look at one charge, with several r²SCAN relaxations side by side, in our DFT code (97 atoms): 611 s on 16 vCPUs (AMD EPYC).", "a stretch of the search, which is many r²SCAN relaxations and elastic bands, in our DFT code, 5 runs (97 to 241 atoms): 5,113 to 6,831 s each on 16 vCPUs (AMD EPYC).", "r²SCAN single point, in our DFT code, 2 runs (97 atoms): 34 to 37 s each on 16 vCPUs (AMD EPYC).", "r²SCAN single point, at the higher cutoff and on the finer mesh, in our DFT code, 4 runs (241 atoms): 123 to 157 s each on 16 vCPUs (AMD EPYC).", "relaxations in r²SCAN and then in HSE06, in our DFT code (97 atoms): 155 s on 16 vCPUs (AMD EPYC).", "elastic bands in r²SCAN and then in HSE06, with their ends' relaxations, in our DFT code, 3 runs (97 atoms): 523 to 1,018 s each on 16 vCPUs (AMD EPYC).", "HSE06 single point, in our DFT code (97 atoms): 99 s on 16 vCPUs (AMD EPYC).", "r²SCAN single points that test a closed shell against spin-polarised states, in our DFT code, 3 runs (97 to 241 atoms): 88 to 288 s each on 16 vCPUs (AMD EPYC)."]}